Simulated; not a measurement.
{"formula": "BN", "space_group": "P6_3mc", "property": "point defect", "of": {"defect": "interstitial Cu"}, "method": {"name": "HSE06 supercell at one k-point, with the atoms held where r²SCAN left them after a search in PBEsol, and corrected for its size", "program": "VASP 6.6.1, with our DFT code for the band gap and the permittivities, and pydefect 0.10.1 for the correction", "known_error": "Twelve levels of V to Ni in five semiconductors, none an oxide or halide, lay 0.2 eV too near the valence band on average and up to 0.75."}, "notes": ["Charges from +3 to −3 were calculated, in a supercell of 128 atoms whose images lie 9.8 Å apart. There, at one mean-value k-point, away from Γ, VASP relaxed 17 defect structures with PBEsol, and then, with r²SCAN, the best at each charge that the defect held. A relaxation stops, often at its first step in the second functional, once it is predicted to gain under 4 meV more in the first or 8 meV in the second, and that gain is counted. One that runs out of steps may have up to 50 meV left. The size correction (after Kumagai and Oba) uses a static permittivity of 6.7 to 7.2 by axis.", "Where Cu has a partly filled d or f shell, its levels are less sure, since its structures and spins come from semilocal functionals, and a hybrid too can misplace such a shell.", "Each charge's spin was chosen at a k-point that splits degenerate levels, and in PBEsol unless another came close there, so a higher one may be the true one. Only its likeliest places were calculated, so a lower one may have been missed. Only the nearest neighbours are listed, so longer bonds may be left out.", "The remaining notes are on the crystal's structure and ground state.", "The gap in r²SCAN is typically 20 to 30% too narrow, by our tests."], "caution": "Some of these results are doubtful; see the notes after them.", "structure": {"cell": {"a": 2.544, "c": 4.208}, "sites": [["B", "2b", "1/3", "2/3", 0], ["N", "2b", "1/3", "2/3", 0.3746]], "relaxed_in": "r²SCAN", "starting_structure": "a calculated one from the Materials Project"}, "values": {"host_band_gap_eV": 6.53, "stable_charges": null, "transition_levels": [{"charges": "+1/0", "above_valence_band_eV": 4.85, "below_conduction_band_eV": 1.68}, {"charges": "0/-2", "above_valence_band_eV": null, "below_conduction_band_eV": null}, {"charges": "-2/-3", "above_valence_band_eV": 5.79, "below_conduction_band_eV": 0.74}]}, "ground_state": {"method": "r²SCAN", "program": "our DFT code", "energy_above_hull_meV_per_atom": 78, "magnetic_order": "none"}, "notes_on_the_results": {"notes": ["VASP then ran HSE06 on six of the defect's structures and on the perfect cell, with the atoms held. Those are the states that were stable in r²SCAN or might become so, with any other spin that lay lowest in PBEsol but that neither of the two could hold, and the hybrid hasn't tested any other charge. The valence-band top is the perfect cell's highest level, moved by r²SCAN's step from its k-point to the true top, and the gap of 6.5 eV is HSE06's by our DFT code.", "The study in r²SCAN has these doubts. The closed shell at a charge of −1 came out unstable beside a stable open one, from whose structure it wasn't started. So a lower form or spin of it may have been missed, and its energy and levels aren't settled. The hybrid ran only on its structures, so a level beside a charge of −1 isn't settled here either.", "As the Fermi level rises through the gap, the defect's charge seems to go from +1 to 0, then −2, then −3. (+1/0) lies 4.85 eV above the valence-band top and 1.68 eV below the conduction-band bottom. (0/−2) isn't settled, and came out 5.51 eV above the valence-band top and 1.02 eV below the conduction-band bottom. It takes more than one electron at once (negative U), and there the charge −1 lies 0.23 eV higher. (−2/−3) lies 5.79 eV above the valence-band top and 0.74 eV below the conduction-band bottom.", "Counting from the valence-band top, the study from r²SCAN's energies, in the same gap, has (+1/0) at 4.81 eV; (0/−2) at 5.65 eV; (−2/−3) at 5.98 eV. Not all of that study's levels are settled.", "At a charge of +1, it has 3 N at 1.76 Å and 3 B at 1.84 Å. At a charge of 0, with one unpaired electron and 53% of the atoms' spin on three B, it has 3 N at 1.78 Å and 3 B at 1.84 Å. At a charge of −2, with one unpaired electron and 54% of the atoms' spin on one B, it has 3 N at 1.75 to 1.87 Å and 3 B at 1.85 to 1.89 Å, and 2 B atoms have moved 0.6 to 0.7 Å away from it. At a charge of −3, it has 3 N at 1.75 to 1.85 Å and 3 B at 1.85 to 1.89 Å, and 2 B atoms have moved 0.7 Å away from it.", "HSE06 often makes so wide a gap too narrow, by a few tenths of an eV or, in the widest, by over 2 eV, so levels may lie further from one edge or both than is given, and one just inside the true gap may be missed.", "The remaining notes are on the crystal's structure and ground state.", "The crystal lies 78 meV per atom above another structure of this formula, a measured one (COD 9008997) in space group P6_3/mmc, whose strongest bonds, judged by their lengths, form layers."]}, "run_times": {"this_property": ["Our DFT code, r²SCAN single point (4 atoms, 486 k-points): 4 s on 4 vCPUs (AMD EPYC).", "Our DFT code, HSE06 single point with band energies, 2 runs (4 atoms, 320 k-points, bands at 1 k-point): 5 to 6 s each on 16 vCPUs (AMD EPYC).", "Our DFT code, r²SCAN single point with band energies (4 atoms, 1,008 k-points, bands at 4 k-points): 5 s on 4 vCPUs (AMD EPYC).", "Our DFT code, r²SCAN DFPT Γ-point phonons, permittivity and Born charges with their ground state (4 atoms, 486 k-points, further k-points of its own for the field's response): 9 s on 4 vCPUs (AMD EPYC).", "pydefect, finite-size charge corrections, 27 runs: 2 to 3 s each on 4 vCPUs (AMD EPYC), summing to 63 s.", "Its runs, timed or not, include those on the perfect crystal, and the semilocal search for the defect's structures."]}}